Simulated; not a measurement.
{"formula": "Ca3Y3Ni4", "space_group": "Amm2", "property": "relaxed structure and formation energy", "method": {"name": "r²SCAN", "program": "dft", "known_error": "On alloys and other crystals with few anions or none in our tests, it missed measured formation enthalpies by 0.05 eV per atom and volumes by 1.5% on average. Its competing phases and elements may have used any of our builds. Put on one zero, their energies agreed within 0.13 meV per atom in nine of ten, but about one magnetic run in fifty ended in another state."}, "notes": ["The hull is built from a list of measured and predicted phases of these elements, in the same method. Most of those were relaxed by a learned potential and then loosely by DFT, which in a few left the potential's cell as it was.", "In our tests the cohesive energies of 22 transition metals missed by 0.4 eV per atom on average, and a compound carries its elements' errors in proportion.", "The states at the Fermi level are averaged over about 0.1 eV.", "A label such as Ca1 counts that element's sites, in the structure's order.", "The formation energy is relative to fcc Ca, hcp Y (ferromagnetic in r²SCAN, unlike the real metal; the moments lower that metal by about 40 meV per Y atom) and ferromagnetic fcc Ni.", "Our list of phases has no other structure of this formula, so none was compared."], "values": {"formation_energy_eV_per_atom": -0.133, "energy_above_hull_meV_per_atom": 128, "cohesive_energy_eV_per_atom": 3.86, "band_gap_eV": 0.0, "states_at_fermi_level_per_eV_per_atom": 0.71, "unenhanced_sommerfeld_coefficient_mJ_per_K2_per_mol_of_atoms": 1.66, "density_g_per_cm3": 4.51, "volume_Å3_per_atom": 22.87, "magnetic_order": "none", "dimensions_of_bonding": 3, "is_polar": true, "nearest_neighbours_Å": {"Ni–Ni": 2.39, "Y–Ni": 2.86, "Ca–Ni": 2.98}, "neighbours": {"Ca1": "6 Ni (4 at 3.01 and 2 at 3.31 Å) and 4 Ca at 3.40 Å", "Ca2": "4 Ni at 2.98 to 3.17 Å, 2 Ca at 3.40 Å and 6 Y (2 at 3.45 and 4 at 3.50 Å)", "Y1": "6 Ni (4 at 2.87 and 2 at 3.08 Å) and 4 Ca at 3.45 Å", "Y2": "6 Ni (2 at 2.86, 2 at 2.96 and 2 at 3.04 Å), 1 Y at 3.48 Å and 4 Ca at 3.50 Å", "Ni1 and Ni3": "1 Ni at 2.39 to 2.42 Å, 4 Y at 2.86 to 3.04 Å and 4 Ca at 2.98 to 3.31 Å", "Ni2": "1 Ni at 2.39 Å, 6 Y (4 at 2.96 and 2 at 3.08 Å) and 2 Ca at 3.01 Å"}, "lowest_mixture_of_other_formulas": [{"formula": "YNi", "space_group": "Pnma", "share_of_atoms": 0.423, "formation_energy_eV_per_atom": -0.374, "structure_is_from": "the Materials Project"}, {"formula": "Ca", "share_of_atoms": 0.3}, {"formula": "Y15Ni32", "space_group": "F-43m", "share_of_atoms": 0.277, "formation_energy_eV_per_atom": -0.371, "structure_is_from": "the Materials Project"}], "energy_above_that_mixture_meV_per_atom": 128}, "structure": {"cell": {"a": 3.996, "b": 10.468, "c": 10.938}, "sites": [["Ca", "2a", 0, 0, 0], ["Ca", "4e", 0.5, 0.2462, 0.0886], ["Y", "2a", 0, 0, 0.6735], ["Y", "4d", 0, 0.1663, 0.3396], ["Ni", "2b", 0.5, 0, 0.2409], ["Ni", "2b", 0.5, 0, 0.4592], ["Ni", "4e", 0.5, 0.1157, 0.8267]], "relaxed_in": "r²SCAN", "before_relaxation": {"source": "a guess, made by putting other elements into a known structure and scaling its cell", "space_group": "Amm2", "cell": {"a": 3.933, "b": 10.758, "c": 10.96}, "sites": [["Ca", "2a", 0, 0, 0], ["Ca", "4e", 0.5, 0.2439, 0.0875], ["Y", "2a", 0, 0, 0.6838], ["Y", "4d", 0, 0.1595, 0.339], ["Ni", "2b", 0.5, 0, 0.2068], ["Ni", "2b", 0.5, 0, 0.4811], ["Ni", "4e", 0.5, 0.1393, 0.8341]]}}, "notes_on_the_results": {"notes": ["DFT reaches this structure both by itself and after a learned potential has taken the relaxation's first steps. No distortion of lower symmetry was looked for, except any that an order of spins or orbitals brings, so the crystal may be unstable against one.", "No lower state came from starting with parallel spins."]}, "run_times": {"relaxation_and_ground_state": ["The learned potential PET-OMat, first guess at the structure, which DFT may not use (10 atoms): 7 s on 4 vCPUs (Intel Xeon).", "r²SCAN single point, 6 runs (10 atoms): from 22 s (168 k-points, light settings) to 47 s (168 k-points, spin-polarised, light settings) on 4 vCPUs (AMD EPYC), summing to 3.5 min.", "r²SCAN relaxation (10 atoms, 160 k-points, 6 steps): 19 s on 16 vCPUs (AMD EPYC).", "r²SCAN relaxation (10 atoms, 64 k-points, 7 steps): 33 s on 4 vCPUs (AMD EPYC).", "r²SCAN single point with band energies (10 atoms, 192 k-points, bands at 182 k-points): 15 s on 16 vCPUs (AMD EPYC).", "Together these used 26 vCPU-minutes."]}}